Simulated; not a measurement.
{"formula": "Tl3TaS4", "space_group": "I-43m", "property": "the band gap in LAK, TASK, mTASK or HLE17, semilocal stand-ins for a hybrid", "method": {"name": "a meta-GGA made for gaps, starting from the crystal as relaxed in r²SCAN+rVV10", "program": "VASP 6.6.1", "settings": {"functional": "HLE17"}, "run_in": "HLE17", "in_general": "Each meta-GGA is self-consistent on the ground state's structure and magnetic order, without spin–orbit coupling. Against measured gaps, our mean signed errors for s–p semiconductors and for insulators over 4.5 eV were: TASK +0.1 and −0.5 eV, mTASK +0.4 and +0.5, LAK −0.2 and −2.4, HLE17 −0.3 and −1.7, and r²SCAN −0.6 and −2.5. All were low for oxides with empty d shells, and TASK averaged −0.7 in oxides and fluorides. VASP gives the levels, and our own scripts find the band edges. Any check in GPAW calls Libxc through a wrapper of our own for LAK and HLE17, and makes some of its PAW files afresh.", "caveats": ["HLE17's authors scaled its exchange and correlation empirically, partly to match semiconductors' measured band gaps, and this crystal may have been among those used."]}, "structure": {"cell": {"a": 7.652}, "sites": [["Tl", "6b", 0, 0.5, 0.5], ["Ta", "2a", 0, 0, 0], ["S", "8c", 0.1718, 0.1718, 0.1718]], "relaxed_in": "r²SCAN+rVV10", "starting_structure": "a measured one from the Crystallography Open Database"}, "values": {"band_gap_in_HLE17_in_eV": 2.96, "excess_of_the_least_direct_gap_over_the_band_gap_in_HLE17_in_eV": 0}, "notes_on_the_results": {"notes": ["Band gap in HLE17, by VASP, on the structure that r²SCAN+rVV10 gave: 2.96 eV, direct, at N.", "Band gap in r²SCAN+rVV10 itself, by our DFT code in the ground state: 2.81 eV, indirect, from N to H."]}, "run_times": {"this_calculation": ["VASP, HLE17 ground state and band-edge search (8 atoms, 4×4×4 k-mesh): 2.5 min on 16 vCPUs (AMD EPYC)."]}}